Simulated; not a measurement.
{"step": "CHNH* → HCN* + H*", "face": "Cu(111)", "about": "Part of a network of reactions for the thermal atomic layer deposition of Cu on itself. The slab was cut from the crystal at rev-vdW-DF2's lattice (a = 3.608 Å), and is 6.2 Å thick, with its lowest 50% of atoms held. In rev-vdW-DF2's tests of this slab with Cl, CO and an adatom, a finer k-mesh than the energies' moved an energy of adsorption by up to 0.02 eV (1.4%), a wider cell (where the site was the same) by 0.03 eV (2.2%), and more held layers by 0.04 eV (3.0%), where the percentages are of those energies' mean size.", "method": "Plane-wave PAW DFT in our DFT code. rev-vdW-DF2 made the structures and vibrations, from starts that learned potentials proposed, and r²SCAN+rVV10, optB88-vdW and RPBE are single points on those structures. optB88-vdW is close kin to rev-vdW-DF2, so their agreement shows little, and RPBE has no dispersion, so it binds large fragments too weakly. A star marks what is adsorbed. Each fragment is alone in its cell on a clean face, where a film that grows is crowded and rough. Energies are electronic, with no zero-point energy unless they say so. The slab is Cu64, with its lowest 32 atoms held, in a cell of 0.90 nm² by 22.5 Å, with a dipole correction. Its k-mesh is 2×2 shifted for structures and 4×4 shifted for energies, which are extrapolated from a Gaussian smearing of 0.2 eV. Each energy had a search for lower electronic states. rev-vdW-DF2's also tested for a magnet, and the other methods have spin only where it found one. Wavenumbers are with the slab held still, so by the reduced mass the stretch of a bond to one of its atoms is too low, by up to about half where that atom is much the lighter. Reactants and products are each at their lowest found, and apart, from runs that aren't among those timed here. Atoms count as bonded within 1.22 times the sum of their covalent radii plus 0.1 Å, and hollows of different stacking aren't told apart.", "search": "The learned potential PET-MAD began 18 scans and 40 guesses with the bonds half made, and refined the lowest, which it also tried at 24 other places. Another learned potential climbed from 32 copies of the lowest tops. DFT tried 4 of the lowest paths, and a lower one may exist. Moves between sites and conformers are taken to be faster than the step. One calculator jumped between all these structures, which is the likely cause of any warning on its trajectory's energy.", "known_errors": ["Against 15 barriers of small molecules on Ru, Rh, Ir and NiAl, derived from measurements (three are those of functionals that match molecular beams, one of them RPBE), the mean absolute error was 0.41 eV (46% of the mean size) in rev-vdW-DF2, 0.50 (55%) in r²SCAN+rVV10, 0.35 (39%) in optB88-vdW and 0.16 (18%) in RPBE. On average rev-vdW-DF2 put the 7 from the gas 0.56 eV (77%) too low, the 5 splittings on the surface 0.29 eV (31%) too low and the 3 recombinations 0.28 eV (22%) too high. In rev-vdW-DF2, 29 differences between them of over 0.2 eV (0.87 on average) were 58% off, and 86% had the right sign. So rev-vdW-DF2 missed our pass mark (0.2 eV and 25%, with differences under 50% off and 85% right in sign). RPBE met it. Trends between faces are barely tested. No measured case had a halogen, a precursor or a large ligand, or was on Mo or a silicide.", "A random 162 steps were searched again on PET-MAD alone, about three times as hard and from another seed. In rev-vdW-DF2 its top was over 0.1 eV lower (about 14% of a typical barrier) in 24, and that much higher in 11. Only 10 of the lower ones were converged saddles that lead to the products, and those were at most 0.5 eV lower.", "As a test of the program alone, VASP made r²SCAN+rVV10 single points on the same structures for 1099 steps of smaller fragments without spin. Its barriers differed from our DFT code's by a mean 0.004 eV (0.6% of their mean size), and by at most 0.03."], "outcome": "The top is a saddle that was converged on DFT's forces, with a negative curvature along its mode. DFT relaxations from its two sides gave the structures before and after it. Those could stop at 0.05 eV/Å, so either may be a shelf and no true minimum.", "top_above_the_reactants_eV": {"rev-vdW-DF2": 1.37, "r²SCAN+rVV10": 1.46, "optB88-vdW": 1.38, "RPBE": 1.28, "range": "0.18 eV, 13% of their mean size (0.09 eV without RPBE)"}, "reaction_energy_eV": {"rev-vdW-DF2": 0.31, "r²SCAN+rVV10": 0.35, "optB88-vdW": 0.26, "RPBE": 0.12, "range": "0.23 eV, 88% of their mean size (0.09 eV without RPBE)", "signs": "agree"}, "rates": {"about": "By transition-state theory, at kT/h over the highest in free energy of the top and the two sides, with no tunnelling, diffusion or count of equivalent paths. Where two fragments meet, a constant is per site, and is to be multiplied by both coverages. The adsorbate's atoms vibrate harmonically on a rigid slab, with imaginary modes and those under 50 cm⁻¹ raised to that, which understates the entropy of what is loosely bound.", "°C": [200, 300, 400], "forward": {"rev-vdW-DF2_zero_point_change_to_the_top_eV": -0.25, "rev-vdW-DF2_prefactor_over_the_top_at_300_°C_per_s": "3.3e+13", "log10_rate_constant_per_s": {"rev-vdW-DF2": [1.4, 3.6, 5.2], "r²SCAN+rVV10": [0.5, 2.9, 4.5], "optB88-vdW": [1.4, 3.6, 5.2], "RPBE": [2.4, 4.4, 5.9], "range": [1.9, 1.5, 1.4], "range_without_RPBE": [0.9, 0.7, 0.7]}}, "backward": {"rev-vdW-DF2_zero_point_change_to_the_top_eV": -0.09, "rev-vdW-DF2_prefactor_over_the_top_at_300_°C_per_s": "3.0e+12", "log10_rate_constant_per_s": {"rev-vdW-DF2": [2.0, 3.9, 5.2], "r²SCAN+rVV10": [1.6, 3.5, 4.9], "optB88-vdW": [1.5, 3.5, 4.8], "RPBE": [1.0, 3.0, 4.5], "range": [1.0, 0.9, 0.7], "range_without_RPBE": [0.5, 0.4, 0.4]}}}, "in_rev-vdW-DF2": {"apart": {"CHNH*": "C to 2 Cu; N to 1 Cu", "HCN*": "N to 1 Cu", "H*": "H to 3 Cu"}, "along_the_path": {"before": {"eV_against_the_top_on_the_structures_mesh": -0.79, "parting_N3–H4_Å": 1.04, "bonded": "C to 2 Cu"}, "top": {"eV_against_the_top_on_the_structures_mesh": 0.0, "parting_N3–H4_Å": 1.59, "bonded": "C to 1 Cu; H to 2 Cu"}, "after": {"eV_against_the_top_on_the_structures_mesh": -0.93, "parting_N3–H4_Å": 2.85, "bonded": "C to 3 Cu; N to 3 Cu; H to 3 Cu"}}, "at_the_top": {"bonds_to_the_slab_Å": {"C1–Cu(s)": [2.02], "H4–Cu(s)": [1.78, 1.83]}, "own_bonds_Å": {"C1–H2": 1.1, "C1–N3": 1.23}, "bader_charge_e": -0.39, "bader_charges_e": {"C1": 0.54, "H2": 0.13, "N3": -1.01, "H4": -0.05}, "work_function_eV": {"clean": 5.02, "with_it": 4.93}, "d_band_centre_of_the_bonded_atoms_when_clean_eV": -2.44, "largest_move_of_a_slab_atom_Å": 0.08, "wavenumbers_cm-1": "916i 50 142 156 262 369 568 745 888 938 1640 2939", "structure_Å": "C1 0.00 0.00 1.91; H2 -0.15 -0.86 2.59; N3 0.02 1.17 2.29; H4 0.30 2.19 1.10; Cu(s) 0.30 -0.82 0.08; Cu(s) 0.32 3.61 0.02; Cu(s) -0.99 1.42 0.06"}}, "run_times": ["a search for a fragment's poses with the learned potential PET-MAD (68 atoms): 124 s on 16 vCPUs (Intel Xeon).", "a search for a step's saddles with the learned potential PET-MAD (68 atoms): 564 s on 16 vCPUs (AMD EPYC).", "rev-vdW-DF2 search for a saddle and its ends in our DFT code, with the learned potential PET-MAD choosing the steps, 2 runs (68 atoms): 438 to 619 s each on 16 vCPUs (AMD EPYC).", "rev-vdW-DF2 relaxation of a slab in our DFT code (64 atoms): 33 s on 16 vCPUs (AMD EPYC).", "rev-vdW-DF2 single point on a slab in our DFT code, with a search for lower electronic states, 3 runs (64 to 68 atoms): 61 to 344 s each on 16 vCPUs (AMD EPYC, Intel Xeon).", "r²SCAN+rVV10 single point on a slab in our DFT code, with a search for lower electronic states, 2 runs (64 to 68 atoms): 156 to 171 s each on 16 vCPUs (AMD EPYC).", "optB88-vdW single point on a slab in our DFT code, with a search for lower electronic states, 2 runs (64 to 68 atoms): 51 to 72 s each on 16 vCPUs (AMD EPYC).", "RPBE single point on a slab in our DFT code, with a search for lower electronic states, 2 runs (64 to 68 atoms): 42 to 73 s each on 16 vCPUs (AMD EPYC).", "searches for saddles and their ends with a learned potential, and not DFT (68 atoms): 14 s on one shared H100.", "rev-vdW-DF2 force constants of an adsorbate by finite differences in our DFT code (68 atoms): 540 s on 16 vCPUs (Intel Xeon)."]}